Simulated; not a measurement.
{"formula": "Ti12Zn3Sb", "space_group": "Pmmm", "property": "Bader charges", "method": {"name": "r²SCAN, with Bader's analysis of the density", "program": "our DFT code", "known_error": "In our tests on over 100 crystals, our DFT code's and VASP's mean charges of an element differed by 0.01 e in the median, and by about 0.3 e at most, in perchlorates, where our DFT code's match a calculation with all the electrons."}, "notes": ["A Bader charge is not an oxidation state: in a salt it's usually smaller, and in an alloy it also counts how the atoms share the space.", "Our own script averages the atoms' charges, and gives any maximum of the density on a bond between two like atoms of a non-metal or metalloid to those atoms.", "Electrons between the atoms, as in an electride, count as an atom's unless the density has a maximum there.", "The values leave out spin–orbit coupling."], "caution": "The crystal's structure or ground state is in some doubt; see the notes after the results.", "structure": {"cell": {"a": 5.072, "b": 5.113, "c": 10.183}, "sites": [["Ti", "2i", 0.2514, 0, 0], ["Ti", "2j", 0.2445, 0, 0.5], ["Ti", "2r", 0, 0.5, 0.1218], ["Ti", "2r", 0, 0.5, 0.3669], ["Ti", "4v", 0.5, 0.247, 0.2447], ["Zn", "1f", 0.5, 0.5, 0], ["Zn", "2q", 0, 0, 0.2495], ["Sb", "1h", 0.5, 0.5, 0.5]], "relaxed_in": "r²SCAN", "starting_structure": "a calculated one from the Alexandria database"}, "values": {"mean_charges_e": {"Ti": 0.57, "Zn": -1.66, "Sb": -1.82}, "mean_basin_volumes_Å3": {"Ti": 14.2, "Zn": 22.0, "Sb": 27.8}}, "ground_state": {"method": "r²SCAN", "program": "our DFT code", "energy_above_hull_meV_per_atom": 19, "magnetic_order": "antiferromagnetic", "kind_of_order_is_decided_in_this_method": false}, "notes_on_the_results": {"notes": ["The remaining notes are on the crystal's structure and ground state.", "The magnetic order is undecided, since the lowest states are too close to rank with confidence. DFT often gives a metal weak moments that the real one lacks, so this one's may not be real."]}, "run_times": {"this_property": ["Our DFT code, r²SCAN single point with Bader charges (32 atoms, 192 k-points, spin-polarised): 2.8 min on 16 vCPUs (AMD EPYC)."]}}